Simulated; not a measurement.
{"formula": "Bi3InSe6", "space_group": "R3m", "property": "Seebeck coefficient against doping and temperature", "of": {"carriers": "electrons"}, "method": {"name": "Boltzmann equation at a constant relaxation time, on r²SCAN's bands with spin–orbit coupling and without rVV10", "program": "The DFT code and BoltzTraP2 26.3.1", "known_error": "In our tests on 18 doped crystals with gaps under 1 eV in r²SCAN, it missed 76 measured coefficients by 24 μV/K in the median, and nine in ten by under 100. Our checks add no k-points between the lines that a note describes, so a value can occasionally be off by several times what they show, above all where many bands cross near an edge, as in a supercell."}, "notes": ["The undoped values hang on the gap, and the coefficient above all on the assumption that electrons and holes have the same relaxation time. At 300 K they hold only for a perfect crystal, since a real one's defects can outnumber so few carriers.", "Each mass is that of one parabolic band with as many electrons and the same conductivity or Seebeck coefficient. Those are of the electrons alone, and count the undoped crystal's own among them.", "While one sign of carrier conducts, the coefficient depends on how the relaxation time changes with energy, and not on its length. The second set of values has scattering in proportion to the density of states, which in doped crystals missed measurements by more, nearly always falling short, and sometimes had the wrong sign.", "Doping only moves the Fermi level in the static crystal's bands, which is crude at 10²¹ per cm³. Phonon drag and polarons are left out, and whether the crystal can be so doped or so heated isn't calculated.", "The remaining notes are on the crystal's structure and ground state.", "The ground state's two gaps alone don't show whether spin–orbit coupling has inverted the bands.", "Without spin–orbit coupling, the gap in r²SCAN+rVV10 of a compound of Pb, Bi or Po can be far wider than the real one, as it is in PbTe and Bi₂Te₃.", "With spin–orbit coupling a gap in r²SCAN+rVV10 is usually too narrow, unless the bands are inverted, so it needn't be nearer the real one than the gap without."], "caution": "Some of these results are doubtful; see the notes after them.", "values": {"net_doping_per_cm3": [1e+18, 1e+19, 1e+20, 1e+21], "seebeck_coefficient_microvolt_per_K": {"300 K": [-288, -128, -24, null], "600 K": [-165, -191, -61, null], "900 K": [-109, -159, -107, null]}, "seebeck_coefficient_with_scattering_by_density_of_states_microvolt_per_K": {"300 K": [-228, -69, -1, null], "600 K": [-192, -138, -8, null], "900 K": [-154, -143, -28, null]}, "seebeck_coefficient_by_axis_microvolt_per_K": {"a": {"300 K": [-297, -135, -24, null], "600 K": [-191, -198, -60, null], "900 K": [-129, -170, -105, null]}, "c": {"300 K": [null, -41, -48, null], "600 K": [80, -57, -123, null], "900 K": [163, 78, -230, null]}}, "conductivity_over_relaxation_time_1e18_per_ohm_m_s": {"300 K": [0.13, 1.2, 7.3, null], "600 K": [0.33, 1.1, 6.9, null], "900 K": [1.0, 1.4, 6.4, null]}, "conductivity_over_relaxation_time_by_axis_1e18_per_ohm_m_s": {"a": {"300 K": [0.17, 1.6, 11, null], "600 K": [0.45, 1.5, 10, null], "900 K": [1.5, 2.0, 9.4, null]}, "c": {"300 K": [null, 0.25, 0.11, null], "600 K": [0.094, 0.15, 0.18, null], "900 K": [0.22, 0.19, 0.32, null]}}, "undoped_seebeck_coefficient_microvolt_per_K": {"300 K": -135, "600 K": -116, "900 K": -100}, "undoped_seebeck_coefficient_with_scattering_by_density_of_states_microvolt_per_K": {"300 K": -250, "600 K": -182, "900 K": -154}, "undoped_seebeck_coefficient_by_axis_microvolt_per_K": {"a": {"300 K": -195, "600 K": -147, "900 K": -121}, "c": {"300 K": null, "600 K": 133, "900 K": 172}}, "undoped_conductivity_over_relaxation_time_1e18_per_ohm_m_s": {"300 K": 0.016, "600 K": 0.29, "900 K": 1.0}, "undoped_conductivity_over_relaxation_time_by_axis_1e18_per_ohm_m_s": {"a": {"300 K": 0.02, "600 K": 0.39, "900 K": 1.4}, "c": {"300 K": 0.0094, "600 K": 0.098, "900 K": 0.22}}, "undoped_carriers_of_each_sign_per_cm3": {"300 K": 8.2e+16, "600 K": 1.9e+18, "900 K": 8.6e+18}, "fermi_level_above_the_conduction_band_bottom_eV": {"300 K": [-0.02, 0.07, 0.29, null], "600 K": [-0.06, 0.03, 0.27, null], "900 K": [-0.04, 0.01, 0.24, null]}, "conductivity_mass_in_electron_masses": {"300 K": [0.22, 0.24, 0.38, null], "600 K": [0.26, 0.27, 0.41, null], "900 K": [0.32, 0.33, 0.44, null]}, "seebeck_mass_in_electron_masses": {"300 K": [0.2, 0.23, 0.17, null], "600 K": [0.22, 0.23, 0.22, null], "900 K": [0.24, 0.24, 0.28, null]}, "highest_power_factor_over_relaxation_time_1e10_W_per_m_K2_s": {"300 K": 1.9, "600 K": 8.1, "900 K": 18}, "doping_at_that_power_factor_per_cm3": {"300 K": 1e+19, "600 K": 4e+20, "900 K": 5e+20}, "seebeck_coefficient_at_that_power_factor_microvolt_per_K": {"300 K": -120, "600 K": -70, "900 K": -97}, "with_a_coefficient_of_at_least_100_microvolt_per_K": {"highest_power_factor_over_relaxation_time_1e10_W_per_m_K2_s": {"600 K": 4.3, "900 K": 7.9}, "doping_at_that_power_factor_per_cm3": {"600 K": 2e+19, "900 K": 1e+20}, "seebeck_coefficient_at_that_power_factor_microvolt_per_K": {"600 K": -149, "900 K": -100}}, "gap_of_these_bands_eV": 0.2}, "structure": {"cell": {"a": 4.096, "c": 58.049}, "sites": [["Bi", "3a", 0, 0, 0], ["Bi", "3a", 0, 0, 0.1028], ["Bi", "3a", 0, 0, 0.5035], ["In", "3a", 0, 0, 0.6023], ["Se", "3a", 0, 0, 0.1972], ["Se", "3a", 0, 0, 0.2994], ["Se", "3a", 0, 0, 0.4089], ["Se", "3a", 0, 0, 0.6936], ["Se", "3a", 0, 0, 0.803], ["Se", "3a", 0, 0, 0.9136]], "relaxed_in": "r²SCAN+rVV10", "starting_structure": "a calculated one from the Materials Project"}, "ground_state": {"method": "r²SCAN+rVV10", "program": "dft", "energy_above_hull_meV_per_atom": 4, "magnetic_order": "none"}, "notes_on_the_results": {"notes": ["The undoped crystal's own electrons and holes change the coefficient by 10 μV/K or more up to 10¹⁹ per cm³ at 600 K and up to 10¹⁹ at 900 K, and the second set's often at heavier doping and lower temperature too. Those values hang on the gap, and on giving electrons and holes the same relaxation time. r²SCAN usually makes a gap too narrow. HSE06 gives these bands a gap of 0.29 eV.", "The bands have a gap of 0.20 eV, against a gap of 0.81 eV without spin–orbit coupling.", "The sums count the calculated bands' states within 1.2 eV of the band edges, with BoltzTraP2's limit on the Fermi function's argument (fd._FD_XMAX) set to 60. For the second set, our script finds the mean squared velocity at each energy in bins of 0.005 meV, on up to eight randomly shifted k-meshes.", "BoltzTraP2 interpolated the bands from 869 k-points that symmetry leaves distinct, and misses further points near the edges by about 1 meV. The crystal's lattice planes lie up to 19.3 Å apart, so each k-point near a band edge was put on a line of 16 across the zone, at right angles to those planes. As a check, the sums were repeated with lines of half as many, and with a Fourier series that is smoother from one line to the next, and on a coarser mesh of the interpolated bands, each time with other random shifts. That changes the given tables of Seebeck coefficients and conductivities by 5% or less, with a coefficient's size taken as at least 86 μV/K and at most 500. Any that it changes by over 5%, or doesn't give, is null, as is an axis's coefficient wherever its conductivity is. So is any mass or power factor that rests on one, or itself changes by over 10%, or whose best doping isn't settled.", "A Seebeck coefficient is also null where the Fermi level would lie over 0.5 eV beyond the gap, which wasn't calculated.", "The values without an axis are for grains of all orientations side by side. It can conduct under 5% as well along c as it does at best, so the coefficient there is of little use, and a few carriers of the other sign can set it.", "The highest power factor is sought among the dopings of 10¹⁷ to 10²¹ per cm³ that give the coefficient the carriers' own sign, and leave the Fermi level within 0.5 eV of the gap. At 600 and 900 K it is still rising at one of those limits. At 600 and 900 K its coefficient is under 100 μV/K in size, so the carriers' own conduction of heat would leave a poor thermoelectric."]}, "run_times": {"this_property": ["r²SCAN single point, 2 runs (10 atoms): 11 s (49 k-points) and 14 s (169 k-points) on 4 vCPUs (Intel Xeon).", "r²SCAN single point with band energies, 2 runs (10 atoms, 49 k-points): 11 s (bands at 3 k-points) and 18 s (bands at 28 k-points) on 4 vCPUs (AMD EPYC).", "r²SCAN+SOC single point with band energies, 8 runs (10 atoms, 49 k-points): from 20 s (bands at 8 k-points) to 3.7 min (bands at 190 k-points) on 16 vCPUs, summing to 13 min.", "BoltzTraP2, band interpolation and Boltzmann transport, 4 runs (10 atoms, 18 bands): from 41 s (441 irreducible k-points) to 60 s (869 irreducible k-points) on 4 vCPUs (AMD EPYC), summing to 3.2 min.", "Together these used 3.7 vCPU-hours."]}}